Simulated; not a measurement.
{"formula": "AsTeSe2", "space_group": "P1", "property": "Bader charges", "method": {"name": "r²SCAN+rVV10, with Bader's analysis of the density", "program": "our DFT code", "known_error": "In our tests on over 100 crystals, our DFT code's and VASP's mean charges of an element differed by 0.01 e in the median, and by about 0.3 e at most, in perchlorates, where our DFT code's match a calculation with all the electrons."}, "notes": ["A Bader charge is not an oxidation state: in a salt it's usually smaller, and in an alloy it also counts how the atoms share the space.", "Our own script averages the atoms' charges, and gives any maximum of the density on a bond between two like atoms of a non-metal or metalloid to those atoms.", "The values leave out spin–orbit coupling.", "The remaining notes are on the crystal's structure and ground state.", "Without spin–orbit coupling, a narrow gap in r²SCAN+rVV10 of a compound of Sb, Te, Hg or Tl can be too wide as well as too narrow."], "caution": "The crystal's structure or ground state is in some doubt; see the notes after the results.", "values": {"mean_charges_e": {"As": 0.54, "Te": 0.2, "Se": -0.37}, "mean_basin_volumes_Å3": {"As": 24.2, "Te": 37.9, "Se": 32.6}}, "structure": {"cell": {"a": 4.731, "b": 6.494, "c": 9.32, "alpha": 83.84, "beta": 103.87, "gamma": 113.53}, "sites": [["As", "1a", 0, 0, 0], ["As", "1a", 0.3457, 0.4919, 0.7896], ["Te", "1a", 0.1882, 0.0903, 0.4046], ["Te", "1a", 0.127, 0.4928, 0.3755], ["Se", "1a", -0.1098, 0.4771, 0.5986], ["Se", "1a", 0.0659, 0.3917, -0.0098], ["Se", "1a", 0.5315, 0.8936, 0.8015], ["Se", "1a", 0.7211, 0.8827, 0.1993]], "relaxed_in": "r²SCAN+rVV10", "starting_structure": "a calculated one from the Alexandria database"}, "ground_state": {"method": "r²SCAN+rVV10", "program": "our DFT code", "energy_above_hull_meV_per_atom": 67, "magnetic_order": "none"}, "notes_on_the_results": {"notes": ["The remaining notes are on the crystal's structure and ground state.", "The crystal's relaxation moved far from the starting structure."]}, "run_times": {"this_property": ["Our DFT code, r²SCAN+rVV10 single point with Bader charges (8 atoms, 168 k-points): 20 s on 16 vCPUs (AMD EPYC)."]}}